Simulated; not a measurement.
{"formula": "NaZnGaBr4", "space_group": "P2_1/m", "property": "band gap", "method": {"name": "HSE06, without phonons or spin–orbit coupling, but for the values that name the coupling", "program": "dft", "known_error": "In our tests on 31 oxides and halides of Zn, Cd, Ga, In, Ge, Sn or Sb, HSE06's gap was nearly always narrower than the measured one, by 0.55 eV on average."}, "notes": ["HSE06's band edges were sought on its k-mesh, at points where the ground state's bands lie at or near their edges, and where its own levels pointed to a narrower gap. So a place that symmetry doesn't fix is usually taken from those bands, and is only rough.", "Coordinates of k are in the reciprocal axes of the conventional cell."], "values": {"band_gap_eV": 3.99, "gap_type": "indirect", "valence_top_at": "near k = (0, 0.27, 0.49)", "conduction_bottom_at": "near k = (0.34, 0, −0.01)", "least_direct_gap_eV": 4.21, "least_direct_gap_at": "zone-boundary point k = (0, 0, 0.5)", "band_gap_with_spin_orbit_eV": 3.96}, "structure": {"cell": {"a": 6.948, "b": 7.258, "c": 8.222, "beta": 107.19}, "sites": [["Na", "2e", 0.2295, 0.25, 0.0639], ["Zn", "2e", 0.7642, 0.25, 0.1901], ["Ga", "2e", 0.231, 0.25, 0.5697], ["Br", "2e", 0.5688, 0.25, 0.3832], ["Br", "2e", 0.5554, 0.25, 0.8993], ["Br", "4f", 0.002, 0.0055, 0.7616]], "relaxed_in": "r²SCAN+rVV10", "starting_structure": "a calculated one from the Alexandria database"}, "ground_state": {"method": "r²SCAN+rVV10", "program": "dft", "energy_above_hull_meV_per_atom": 78, "band_gap_eV": 3.42, "magnetic_order": "none"}, "notes_on_the_results": {"notes": ["The gap with spin–orbit coupling is HSE06's, less the 0.03 eV that the coupling takes from the gap in r²SCAN on this structure."]}, "run_times": {"this_property": ["HSE06 single point with band energies (14 atoms, 18 k-points, bands at 8 k-points): 23 s on 16 vCPUs (Intel Xeon).", "r²SCAN single point, 2 runs (14 atoms): 9 s (24 k-points) and 46 s (96 k-points) on 4 vCPUs (Intel Xeon).", "r²SCAN single point with band energies, 2 runs (14 atoms, 24 k-points): 8 s (bands at 57 k-points) and 16 s (bands at 86 k-points) on 16 vCPUs (Intel Xeon).", "r²SCAN single point with band energies (14 atoms, 24 k-points, bands at 17 k-points): 13 s on 4 vCPUs (Intel Xeon).", "r²SCAN+SOC single point with band energies (14 atoms, 24 k-points, with a search for the band edges over many further k-points): 18 s on 16 vCPUs (Intel Xeon).", "Together these used 22 vCPU-minutes.", "Of these, the runs added for a study of the band edges with spin–orbit coupling (methods run: r²SCAN, r²SCAN+SOC) used 16 vCPU-minutes.", "A calculation may also rest on runs that weren't added for it."]}}